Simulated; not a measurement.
{"series": "A molecule breaks one of a surface atom's bonds (the etchant: X₂; the proton's relay: none; the surface: Si(100)-(2×1), with one X on each dimer atom; the site: 1; the bond: to *SiX (a dimer bond); the atom's end groups: X; the atom's bonds to the solid: 3; the strain, in %: -2)", "what_changes": "the halogen X", "about": "These values are gathered from the members' own records, and the series may have further members that aren't given here. A pair of members is compared in the methods that have both. The methods disagree on it if two put it in opposite orders, each by more than any stated margin, and it's otherwise too close to tell if one is within that margin. Signs are counted likewise. A percentage is null where the mean size is within the margin. Agreement between methods doesn't show that they're right.", "quantities": [{"quantity": "the reaction energy, in eV", "methods_and_checks": ["Plane-wave PAW DFT on slabs in VASP 6.6.1, with no zero-point terms. A learned potential proposed the structures, r²SCAN+rVV10 converged them, and any other method is a single point on those. Where 17 saddles from the same search were set against experiments, mostly for small molecules on silicon and metals, r²SCAN+rVV10's energy from the gas was off by 0.38 eV on average (70% of their mean size), and too low in 16. Against seven measured activation energies of eliminations from silanes, halodisilanes and germanes in the gas, r²SCAN+rVV10 with zero-point terms was off by 0.18 eV on average (8%), and missed our mark on the changes between like reactions (0.28 eV off, or about 100% of their mean size). On those molecules ωB97M-V (7%) and CCSD(T) (5%) met our marks. The highest step of one atom's removal didn't predict the measured activation energies of eight whole etches of Si and SiO₂, and missed our mark. Three of those, all by halogens or their atoms, had a stage for which no path to a stable product was found, and the other five were off by 0.8 eV on average (about 80%). These checks, and any counts of repeated searches, are from calculations in our DFT code, another code. The quickest 26 of 28 steps that were searched afresh in both codes had the same sort of outcome, though in one a search found only a part of the path. Their r²SCAN+rVV10 barriers and other energies differed by a mean 0.018 eV (under 2%), and by at most 0.05 eV but for two reaction energies (0.13 and 0.28 eV), whose searches probably found different products. The other 2 weren't compared. RPBE has no dispersion term, so can put a state that dispersion binds, as it does a large adsorbed molecule, far too high. The methods' agreement is therefore also counted without it."], "members": [{"member": "F", "note": "Its own record lists a doubt. A search for the etchant's first reaction there has a record of its own.", "r²SCAN+rVV10": -8.41, "HSE06-D3(BJ)": -8.09, "rev-vdW-DF2": -7.84, "RPBE": -7.08}, {"member": "Cl", "note": "Its own record lists a doubt. A search for the etchant's first reaction there has a record of its own.", "r²SCAN+rVV10": -1.29, "HSE06-D3(BJ)": -1.2, "rev-vdW-DF2": -1.2, "RPBE": 0.4}], "agreement": {"margin": 0.03, "all methods but RPBE": {"on_each_member's_sign": {"agree": 2, "disagree": 0}, "on_each_pair's_order": {"agree": 1, "disagree": 0}}, "all methods": {"on_each_member's_sign": {"agree": 1, "disagree": 1}, "on_each_pair's_order": {"agree": 1, "disagree": 0}}, "HSE06-D3(BJ) against r²SCAN+rVV10": {"on_each_member's_sign": {"agree": 2, "disagree": 0}, "on_each_pair's_order": {"agree": 1, "disagree": 0}, "mean_difference": 0.205, "mean_absolute_difference_as_percent_of_the_mean_size": 4.2, "mean_absolute_difference_in_changes_between_members_as_percent_of_their_mean_size": 3.2}, "rev-vdW-DF2 against r²SCAN+rVV10": {"on_each_member's_sign": {"agree": 2, "disagree": 0}, "on_each_pair's_order": {"agree": 1, "disagree": 0}, "mean_difference": 0.33, "mean_absolute_difference_as_percent_of_the_mean_size": 6.8, "mean_absolute_difference_in_changes_between_members_as_percent_of_their_mean_size": 6.7}, "RPBE against r²SCAN+rVV10": {"on_each_member's_sign": {"agree": 1, "disagree": 1}, "on_each_pair's_order": {"agree": 1, "disagree": 0}, "mean_difference": 1.51, "mean_absolute_difference_as_percent_of_the_mean_size": 31.1, "mean_absolute_difference_in_changes_between_members_as_percent_of_their_mean_size": 5.1}}}]}